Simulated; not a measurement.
{"formula": "Ca3Mg3In2Ga", "space_group": "P-62m", "property": "surface energy and work function", "of": {"face": "(0 0 0 1)", "terminations": ["Mg3In2, with Ca3Ga at 2.16 Å beneath it as cut", "Ca3Ga, with Mg3In2 at 2.16 Å beneath it as cut"]}, "method": {"name": "r²SCAN on a slab", "program": "dft", "known_error": "In our r²SCAN tests, work functions were 0.2 eV too low on average and up to 0.7 (37 faces of 16 crystals), and five elements' mean surface energies within 21% of measurement; compounds' are untested."}, "notes": ["The surface stress is rough: in our test on one face of a metal, it went from 0.8 to 1.9 N/m with the mesh and the thickness.", "The cut breaks 16.4 Ca–Mg (3.54 to 3.58 Å), 11.0 Ca–In (3.24 Å) and 5.5 Mg–Ga (2.86 Å) bonds per nm², for the two new faces together.", "The slab's two sides differ, so its energy and stress are their means, and any pair of numbers is in the order of the terminations.", "The slab is bare and stoichiometric. A learned potential (PET-OMat) chose its cut and starting positions, from which r²SCAN relaxed it, with its middle held. A reconstruction may have been missed, and no other thickness was tried."], "structure": {"cell": {"a": 7.953, "c": 4.324}, "sites": [["Ca", "3f", 0.4052, 0, 0], ["Mg", "3g", 0.7637, 0, 0.5], ["In", "2d", "1/3", "2/3", 0.5], ["Ga", "1a", 0, 0, 0]], "relaxed_in": "r²SCAN", "starting_structure": "a calculated one from the Open Quantum Materials Database", "slab": {"atoms": 27, "thickness_A": 13.0, "surface_cell": {"a": 7.95, "b": 7.95, "gamma": 120.0}}}, "values": {"mean_surface_energy_J_per_m2": 0.83, "work_function_eV": [3.7, 2.88], "mean_tensile_surface_stress_averaged_over_directions_N_per_m": 0.3, "outer_atoms_move_out_from_slab_middle_A": [{"Mg": -0.19, "In": -0.12}, {"Ca": -0.04, "Ga": -0.15}]}, "ground_state": {"method": "r²SCAN", "program": "dft", "energy_above_hull_meV_per_atom": 0, "magnetic_order": "none"}, "run_times": {"this_property": ["The learned potential PET-OMat, first guess at the structure, which DFT may not use (9 atoms): 9 s on 4 vCPUs (AMD EPYC).", "The learned potential PET-OMat, screening and relaxations of candidate slabs, 3 runs (at most 112 atoms): from 24 s (1 face) to 2.8 min (10 faces) on 16 vCPUs, summing to 3.7 min.", "r²SCAN relaxation in a fixed cell, 4 runs (cell with vacuum): from 14 s (18 atoms, 45 k-points, 4 steps) to 1.8 min (72 atoms, 8 k-points, 6 steps) on 16 vCPUs (AMD EPYC), summing to 2.8 min.", "r²SCAN single point, 5 runs: from 13 s (27 atoms, 49 k-points, cell with vacuum) to 94 s (72 atoms, 18 k-points, cell with vacuum) on 16 vCPUs, summing to 4.5 min.", "r²SCAN single point, 3 runs (9 atoms): from 38 s (735 k-points) to 2.3 min (910 k-points) on 4 vCPUs (Intel Xeon), summing to 5.1 min.", "Together these used 3.3 vCPU-hours.", "These runs were for 4 cuts of its faces together."]}}